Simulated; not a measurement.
{"formula": "Ce2SnBr8", "space_group": "C2/m", "property": "band gap", "method": {"name": "HSE06, without phonons or spin–orbit coupling", "program": "dft", "known_error": "We have no test on such magnets, and in our tests on 44 magnetic insulators of 3d metals HSE06 missed the measured gap by 0.7 eV on average."}, "notes": ["Whether the gap is direct is judged in the zone of the magnetic cell, which is twice as large as the crystal's primitive cell and folds its bands.", "Spin–orbit coupling, which is left out, splits a partly filled f shell, and may change this gap markedly.", "The remaining notes are on the crystal's structure and ground state.", "r²SCAN leaves the 4f electron of trivalent Ce at the Fermi level, which can make an insulator a metal. A partly filled 4f shell has several states in r²SCAN, and a calculation can end in one that is up to 0.1 eV per atom above the lowest.", "r²SCAN+rVV10 can choose the wrong magnetic order, or give one to a crystal that really has none."], "caution": "The crystal's structure or ground state is in some doubt; see the notes after the results.", "structure": {"cell": {"a": 21.665, "b": 4.215, "c": 7.72, "beta": 91.18}, "sites": [["Ce", "4i", 0.3397, 0, 0.6693], ["Sn", "2a", 0, 0, 0], ["Br", "4i", 0.1093, 0, 0.5464], ["Br", "4i", 0.1382, 0, 0.0411], ["Br", "4i", 0.2631, 0, 0.3131], ["Br", "4i", 0.4819, 0, 0.7376]], "relaxed_in": "r²SCAN+rVV10", "starting_structure": "a calculated one from the Alexandria database"}, "values": {"band_gap_eV": 3.15, "gap_type": "indirect", "least_direct_gap_eV": 3.32, "band_gap_with_spin_orbit_eV": null}, "ground_state": {"method": "r²SCAN+rVV10", "program": "dft", "energy_above_hull_meV_per_atom": 38, "band_gap_eV": 1.04, "band_gap_with_spin_orbit_eV": 0.97, "magnetic_order": "antiferromagnetic", "kind_of_order_is_decided_in_this_method": false}, "notes_on_the_results": {"notes": ["HSE06 with spin–orbit coupling isn't set up here for magnets. The change that the coupling makes in r²SCAN+rVV10 would leave a gap of 3.08 eV, but what it does to this partly filled shell there needn't hold in HSE06.", "The remaining notes are on the crystal's structure and ground state.", "The magnetic order is undecided, since the states that were compared may fill their orbitals differently.", "In its magnetic order, a distortion shifts atoms by up to 0.01 Å, which is averaged out in the structure that is given."]}, "run_times": {"this_property": ["HSE06 single point with band energies, with its SCF unconverged (22 atoms, 12 k-points, bands at 4 k-points, spin-polarised): 1.8 min on 32 vCPUs (Intel Xeon).", "HSE06 single point with band energies (22 atoms, 12 k-points, bands at 4 k-points, spin-polarised): 34 min on 32 vCPUs (Intel Xeon).", "Together these used 19 vCPU-hours."]}}